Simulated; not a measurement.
{"material": "amorphous La₀.₇P₀.₃O₁.₈ on GaN", "family": "amorphous insulators on GaN and silicon carbide", "design": {"channel": "GaN", "host": "La", "guest": "P", "share": 0.3, "nitrogen": 0}, "what": "one periodic stack of amorphous La₀.₇P₀.₃O₁.₈ and GaN(0001), with two interfaces", "formula": "Ga120La25H18N120O74P11", "method": "Quenched from the melt with the learned potential PET-MAD, and partly relaxed in r²SCAN with the channel's inner planes held. The barriers use this stack's line-up, HSE06 edges for the channel, and dielectric-dependent PBE0 edges for the vibrating glass. The channel is two mirrored halves, whose backs are capped with hydrogen and face each other across a gap.", "check_against_measurements": {"summary": "Barriers for holes were compared with 18 photoemission values from three groups, mostly of simple oxides on GaN. A change of insulator within one group's values was 0.63 eV off, against 1.03 eV for predicting no change, but among the metal oxides alone it was hardly better than predicting no change. Barriers for electrons failed the same check (1.6 eV off, no better than no change), and oxynitrides, the interface's own dipole and the other properties are unchecked.", "properties": {"barrier for holes": {"bar": "missed, with an error in a change of 0.63 eV, where 0.5 was allowed and predicting no change gives 1.03", "least_change_taken_as_resolved": "0.65 eV"}}, "failed": {"barrier for electrons": "an error in a change of 1.63 eV, against a bar of 0.50 and 1.60 for predicting no change"}}, "known_limit": "Against 12 measured cases on GaN and SiC, ten of this method's conduction edges were within about 0.8 eV, as often high as low. MgO's was about 3 eV too low, and that of an oxide of Al and Ti 1.5 eV too high. So a change in the barrier for electrons between insulators was no better than predicting none.", "caveats": ["By our own rule, a cell is partly crystallised if its cations' strongest Bragg peak is over half a perfect crystal's. Glassy ones have 0.15 to 0.4 of it, and some lie between.", "The hybrid's gaps of these glasses can miss those of real films by about 2 eV either way. Silica's is 9.9 eV against a measured 8.9 (Afanas'ev and Stesmans, 2000), and MgO's barriers on GaN are 2.3 eV for holes and 0.1 for electrons, against a measured 1.2 and 2.8 (Supardan and colleagues, 2019)."], "against_photoemission": "This very pair wasn't compared. In the check's La₂O₃ on GaN, the barrier for holes is 0.97 eV below one group's measured value. This design may miss by another amount.", "quench_ps": 13.8, "partly_crystallised": false, "strongest_bragg_peak_of_the_cations": 0.333, "barriers_ev": {"electrons": 2.423, "holes": 0.683}, "r2scan_gap_at_one_k_point_ev": 2.08, "largest_force_left_ev_angstrom": 0.105, "structure_from_learned_potential": {"lattice_angstrom": [[9.567, 5.524, 0.0], [-9.567, 5.524, 0.0], [0.0, 0.0, 46.647]], "sites_fractional": [["Ga", 0.0056, 0.4996, 0.6021], ["Ga", 0.1635, 0.8271, 0.6041], ["Ga", 0.0061, 0.9989, 0.5972], ["Ga", 0.1692, 0.3294, 0.5993], ["Ga", 0.3338, 0.6647, 0.6036], ["Ga", 0.3395, 0.1663, 0.5962], ["Ga", 0.5007, 0.4992, 0.6043], ["Ga", 0.6663, 0.8326, 0.5937], ["Ga", 0.503, 0.0048, 0.603], ["Ga", 0.6728, 0.3379, 0.6054], ["Ga", 0.832, 0.6754, 0.6023], ["Ga", 0.8387, 0.1643, 0.6023], ["N", 0.1704, 0.6663, 0.5881], ["N", 0.3319, 0.9938, 0.5879], ["N", 0.1706, 0.1668, 0.585], ["N", 0.3353, 0.4987, 0.5886], ["N", 0.5, 0.8353, 0.5884], ["N", 0.5078, 0.3372, 0.5883], ["N", 0.6624, 0.6638, 0.5871], ["N", 0.8365, 0.9972, 0.5867], ["N", 0.6727, 0.1708, 0.5892], ["N", 0.8369, 0.5054, 0.5899], ["N", 0.0027, 0.8314, 0.587], ["N", 0.0027, 0.331, 0.5879], ["Ga", 0.167, 0.6667, 0.5464], ["Ga", 0.3324, 0.9973, 0.5459], ["Ga", 0.1673, 0.1675, 0.544], ["Ga", 0.3343, 0.5005, 0.5464], ["Ga", 0.4975, 0.8335, 0.5455], ["Ga", 0.503, 0.3355, 0.5461], ["Ga", 0.6662, 0.6642, 0.545], ["Ga", 0.8348, 0.0015, 0.5444], ["Ga", 0.6673, 0.168, 0.5469], ["Ga", 0.8336, 0.5002, 0.5471], ["Ga", 0.0009, 0.8318, 0.5455], ["Ga", 0.0002, 0.3336, 0.5458], ["N", 0.0, 0.5, 0.5321], ["N", 0.1667, 0.8333, 0.5321], ["N", 0.0, 0.0, 0.5321], ["N", 0.1667, 0.3333, 0.5321], ["N", 0.3333, 0.6667, 0.5321], ["N", 0.3333, 0.1667, 0.5321], ["N", 0.5, 0.5, 0.5321], ["N", 0.6667, 0.8333, 0.5321], ["N", 0.5, 0.0, 0.5321], ["N", 0.6667, 0.3333, 0.5321], ["N", 0.8333, 0.6667, 0.5321], ["N", 0.8333, 0.1667, 0.5321], ["Ga", 0.0, 0.5, 0.4901], ["Ga", 0.1667, 0.8333, 0.4901], ["Ga", 0.0, 0.0, 0.4901], ["Ga", 0.1667, 0.3333, 0.4901], ["Ga", 0.3333, 0.6667, 0.4901], ["Ga", 0.3333, 0.1667, 0.4901], ["Ga", 0.5, 0.5, 0.4901], ["Ga", 0.6667, 0.8333, 0.4901], ["Ga", 0.5, 0.0, 0.4901], ["Ga", 0.6667, 0.3333, 0.4901], ["Ga", 0.8333, 0.6667, 0.4901], ["Ga", 0.8333, 0.1667, 0.4901], ["N", 0.1667, 0.6667, 0.4764], ["N", 0.3333, 1.0, 0.4764], ["N", 0.1667, 0.1667, 0.4764], ["N", 0.3333, 0.5, 0.4764], ["N", 0.5, 0.8333, 0.4764], ["N", 0.5, 0.3333, 0.4764], ["N", 0.6667, 0.6667, 0.4764], ["N", 0.8333, 1.0, 0.4764], ["N", 0.6667, 0.1667, 0.4764], ["N", 0.8333, 0.5, 0.4764], ["N", 0.0, 0.8333, 0.4764], ["N", 1.0, 0.3333, 0.4764], ["Ga", 0.1667, 0.6667, 0.4345], ["Ga", 0.3333, 1.0, 0.4345], ["Ga", 0.1667, 0.1667, 0.4345], ["Ga", 0.3333, 0.5, 0.4345], ["Ga", 0.5, 0.8333, 0.4345], ["Ga", 0.5, 0.3333, 0.4345], ["Ga", 0.6667, 0.6667, 0.4345], ["Ga", 0.8333, 1.0, 0.4345], ["Ga", 0.6667, 0.1667, 0.4345], ["Ga", 0.8333, 0.5, 0.4345], ["Ga", 0.0, 0.8333, 0.4345], ["Ga", 1.0, 0.3333, 0.4345], ["N", 0.0, 0.5, 0.4207], ["N", 0.1667, 0.8333, 0.4207], ["N", 0.0, 0.0, 0.4207], ["N", 0.1667, 0.3333, 0.4207], ["N", 0.3333, 0.6667, 0.4207], ["N", 0.3333, 0.1667, 0.4207], ["N", 0.5, 0.5, 0.4207], ["N", 0.6667, 0.8333, 0.4207], ["N", 0.5, 0.0, 0.4207], ["N", 0.6667, 0.3333, 0.4207], ["N", 0.8333, 0.6667, 0.4207], ["N", 0.8333, 0.1667, 0.4207], ["Ga", 0.0, 0.5, 0.3788], ["Ga", 0.1667, 0.8333, 0.3788], ["Ga", 0.0, 0.0, 0.3788], ["Ga", 0.1667, 0.3333, 0.3788], ["Ga", 0.3333, 0.6667, 0.3788], ["Ga", 0.3333, 0.1667, 0.3788], ["Ga", 0.5, 0.5, 0.3788], ["Ga", 0.6667, 0.8333, 0.3788], ["Ga", 0.5, 0.0, 0.3788], ["Ga", 0.6667, 0.3333, 0.3788], ["Ga", 0.8333, 0.6667, 0.3788], ["Ga", 0.8333, 0.1667, 0.3788], ["N", 0.1667, 0.6667, 0.3651], ["N", 0.3333, 1.0, 0.3651], ["N", 0.1667, 0.1667, 0.3651], ["N", 0.3333, 0.5, 0.3651], ["N", 0.5, 0.8333, 0.3651], ["N", 0.5, 0.3333, 0.3651], ["N", 0.6667, 0.6667, 0.3651], ["N", 0.8333, 1.0, 0.3651], ["N", 0.6667, 0.1667, 0.3651], ["N", 0.8333, 0.5, 0.3651], ["N", 0.0, 0.8333, 0.3651], ["N", 1.0, 0.3333, 0.3651], ["H", 0.3333, 1.0, 0.3432], ["H", 0.1667, 0.1667, 0.3432], ["H", 0.3333, 0.5, 0.3432], ["H", 0.5, 0.8333, 0.3432], ["H", 0.6667, 0.6667, 0.3432], ["H", 0.6667, 0.1667, 0.3432], ["H", 0.8333, 0.5, 0.3432], ["H", 0.0, 0.8333, 0.3432], ["H", 1.0, 0.3333, 0.3432], ["Ga", 0.9994, 0.5026, 0.004], ["Ga", 0.1626, 0.8311, 0.9974], ["Ga", 0.9976, 0.0011, 0.0031], ["Ga", 0.1697, 0.3346, 0.0051], ["Ga", 0.333, 0.6644, 0.9982], ["Ga", 0.3282, 0.1635, 0.0019], ["Ga", 0.5001, 0.4974, 0.9985], ["Ga", 0.6655, 0.8336, 0.9977], ["Ga", 0.4997, 0.0011, 0.9964], ["Ga", 0.6679, 0.3327, 0.0027], ["Ga", 0.8287, 0.6638, 0.0036], ["Ga", 0.8389, 0.1724, 0.9974], ["N", 0.1679, 0.6693, 0.0134], ["N", 0.3308, 0.9973, 0.0121], ["N", 0.1654, 0.1646, 0.016], ["N", 0.337, 0.5016, 0.0142], ["N", 0.4988, 0.8346, 0.012], ["N", 0.4978, 0.3285, 0.0134], ["N", 0.6638, 0.6668, 0.0136], ["N", 0.8312, 0.0023, 0.013], ["N", 0.668, 0.1651, 0.0125], ["N", 0.8311, 0.4991, 0.0162], ["N", 0.9977, 0.8328, 0.0134], ["N", 0.0017, 0.336, 0.0144], ["Ga", 0.1684, 0.6682, 0.0555], ["Ga", 0.3336, 0.9989, 0.0549], ["Ga", 0.1669, 0.166, 0.0574], ["Ga", 0.3353, 0.502, 0.0559], ["Ga", 0.5001, 0.8339, 0.0544], ["Ga", 0.4996, 0.3334, 0.0559], ["Ga", 0.6654, 0.6672, 0.0556], ["Ga", 0.8317, 0.0001, 0.0553], ["Ga", 0.6666, 0.1651, 0.055], ["Ga", 0.8329, 0.4997, 0.0574], ["Ga", 0.0008, 0.8334, 0.056], ["Ga", 0.999, 0.3326, 0.0564], ["N", 0.0, 0.5, 0.0694], ["N", 0.1667, 0.8333, 0.0694], ["N", 0.0, 0.0, 0.0694], ["N", 0.1667, 0.3333, 0.0694], ["N", 0.3333, 0.6667, 0.0694], ["N", 0.3333, 0.1667, 0.0694], ["N", 0.5, 0.5, 0.0694], ["N", 0.6667, 0.8333, 0.0694], ["N", 0.5, 0.0, 0.0694], ["N", 0.6667, 0.3333, 0.0694], ["N", 0.8333, 0.6667, 0.0694], ["N", 0.8333, 0.1667, 0.0694], ["Ga", 0.0, 0.5, 0.1114], ["Ga", 0.1667, 0.8333, 0.1114], ["Ga", 0.0, 0.0, 0.1114], ["Ga", 0.1667, 0.3333, 0.1114], ["Ga", 0.3333, 0.6667, 0.1114], ["Ga", 0.3333, 0.1667, 0.1114], ["Ga", 0.5, 0.5, 0.1114], ["Ga", 0.6667, 0.8333, 0.1114], ["Ga", 0.5, 0.0, 0.1114], ["Ga", 0.6667, 0.3333, 0.1114], ["Ga", 0.8333, 0.6667, 0.1114], ["Ga", 0.8333, 0.1667, 0.1114], ["N", 0.1667, 0.6667, 0.1251], ["N", 0.3333, 1.0, 0.1251], ["N", 0.1667, 0.1667, 0.1251], ["N", 0.3333, 0.5, 0.1251], ["N", 0.5, 0.8333, 0.1251], ["N", 0.5, 0.3333, 0.1251], ["N", 0.6667, 0.6667, 0.1251], ["N", 0.8333, 1.0, 0.1251], ["N", 0.6667, 0.1667, 0.1251], ["N", 0.8333, 0.5, 0.1251], ["N", 0.0, 0.8333, 0.1251], ["N", 1.0, 0.3333, 0.1251], ["Ga", 0.1667, 0.6667, 0.167], ["Ga", 0.3333, 1.0, 0.167], ["Ga", 0.1667, 0.1667, 0.167], ["Ga", 0.3333, 0.5, 0.167], ["Ga", 0.5, 0.8333, 0.167], ["Ga", 0.5, 0.3333, 0.167], ["Ga", 0.6667, 0.6667, 0.167], ["Ga", 0.8333, 1.0, 0.167], ["Ga", 0.6667, 0.1667, 0.167], ["Ga", 0.8333, 0.5, 0.167], ["Ga", 0.0, 0.8333, 0.167], ["Ga", 1.0, 0.3333, 0.167], ["N", 0.0, 0.5, 0.1808], ["N", 0.1667, 0.8333, 0.1808], ["N", 0.0, 0.0, 0.1808], ["N", 0.1667, 0.3333, 0.1808], ["N", 0.3333, 0.6667, 0.1808], ["N", 0.3333, 0.1667, 0.1808], ["N", 0.5, 0.5, 0.1808], ["N", 0.6667, 0.8333, 0.1808], ["N", 0.5, 0.0, 0.1808], ["N", 0.6667, 0.3333, 0.1808], ["N", 0.8333, 0.6667, 0.1808], ["N", 0.8333, 0.1667, 0.1808], ["Ga", 0.0, 0.5, 0.2227], ["Ga", 0.1667, 0.8333, 0.2227], ["Ga", 0.0, 0.0, 0.2227], ["Ga", 0.1667, 0.3333, 0.2227], ["Ga", 0.3333, 0.6667, 0.2227], ["Ga", 0.3333, 0.1667, 0.2227], ["Ga", 0.5, 0.5, 0.2227], ["Ga", 0.6667, 0.8333, 0.2227], ["Ga", 0.5, 0.0, 0.2227], ["Ga", 0.6667, 0.3333, 0.2227], ["Ga", 0.8333, 0.6667, 0.2227], ["Ga", 0.8333, 0.1667, 0.2227], ["N", 0.1667, 0.6667, 0.2364], ["N", 0.3333, 1.0, 0.2364], ["N", 0.1667, 0.1667, 0.2364], ["N", 0.3333, 0.5, 0.2364], ["N", 0.5, 0.8333, 0.2364], ["N", 0.5, 0.3333, 0.2364], ["N", 0.6667, 0.6667, 0.2364], ["N", 0.8333, 1.0, 0.2364], ["N", 0.6667, 0.1667, 0.2364], ["N", 0.8333, 0.5, 0.2364], ["N", 0.0, 0.8333, 0.2364], ["N", 1.0, 0.3333, 0.2364], ["H", 0.3333, 1.0, 0.2583], ["H", 0.1667, 0.1667, 0.2583], ["H", 0.3333, 0.5, 0.2583], ["H", 0.5, 0.8333, 0.2583], ["H", 0.6667, 0.6667, 0.2583], ["H", 0.6667, 0.1667, 0.2583], ["H", 0.8333, 0.5, 0.2583], ["H", 0.0, 0.8333, 0.2583], ["H", 1.0, 0.3333, 0.2583], ["P", 0.1551, 0.1706, 0.9505], ["P", 0.8811, 0.5151, 0.8149], ["O", 0.0141, 0.4886, 0.6412], ["O", 0.8523, 0.1322, 0.6399], ["P", 0.1847, 0.9291, 0.8793], ["O", 0.6983, 0.5417, 0.7037], ["O", 0.8043, 0.0706, 0.8735], ["O", 0.9314, 0.0583, 0.7832], ["La", 0.7136, 0.0333, 0.9273], ["La", 0.5068, 0.6724, 0.6799], ["P", 0.3586, 0.7388, 0.7998], ["O", 0.6451, 0.1836, 0.9066], ["O", 0.287, 0.9611, 0.726], ["La", 0.078, 0.4085, 0.9307], ["La", 0.7113, 0.1565, 0.6703], ["O", 0.0236, 0.6084, 0.7203], ["O", 0.8539, 0.3939, 0.7496], ["O", 0.5802, 0.0767, 0.8387], ["P", 0.7837, 0.6846, 0.7193], ["O", 0.141, 0.0386, 0.7636], ["O", 0.2378, 0.5906, 0.9033], ["O", 0.73, 0.8014, 0.8326], ["O", 0.5239, 0.8428, 0.9035], ["O", 0.9759, 0.8606, 0.7951], ["La", 0.9081, 0.5999, 0.6645], ["O", 0.9129, 0.5399, 0.8478], ["O", 0.1214, 0.7765, 0.8917], ["O", 0.1118, 0.3655, 0.8313], ["O", 0.5072, 0.5038, 0.6434], ["O", 0.9668, 0.5042, 0.9635], ["O", 0.6744, 0.8355, 0.9585], ["O", 0.4737, 0.2829, 0.8006], ["La", 0.0498, 0.173, 0.8627], ["O", 0.0536, 0.0241, 0.6369], ["O", 0.5097, 0.5515, 0.8605], ["O", 0.6432, 0.9118, 0.677], ["O", 0.5022, 0.0203, 0.6417], ["O", 0.0255, 0.0336, 0.9619], ["O", 0.1311, 0.1859, 0.9191], ["La", 0.1733, 0.2319, 0.7265], ["P", 0.425, 0.1018, 0.7292], ["La", 0.4053, 0.0626, 0.8115], ["La", 0.6281, 0.3948, 0.7658], ["O", 0.997, 0.3474, 0.8855], ["O", 0.8843, 0.3852, 0.6951], ["O", 0.0574, 0.9535, 0.8801], ["P", 0.0464, 0.0223, 0.7901], ["O", 0.5077, 0.4808, 0.9604], ["O", 0.2953, 0.0218, 0.9021], ["O", 0.6983, 0.7586, 0.7217], ["P", 0.8345, 0.5013, 0.9507], ["O", 0.3391, 0.4227, 0.6948], ["O", 0.071, 0.4121, 0.7298], ["La", 0.7722, 0.6627, 0.8597], ["O", 0.681, 0.3505, 0.6455], ["O", 0.3458, 0.7434, 0.8332], ["O", 0.4088, 0.2347, 0.7279], ["La", 0.0291, 0.3598, 0.784], ["O", 0.5174, 0.8126, 0.7946], ["La", 0.5934, 0.8833, 0.8535], ["La", 0.1451, 0.5647, 0.8597], ["O", 0.3296, 0.2955, 0.8572], ["O", 0.2443, 0.9419, 0.8499], ["O", 0.8249, 0.6625, 0.7497], ["O", 0.9639, 0.142, 0.7014], ["O", 0.5099, 0.1147, 0.7015], ["O", 0.4368, 0.3993, 0.9049], ["La", 0.3308, 0.8693, 0.6731], ["O", 0.9191, 0.7787, 0.7024], ["O", 0.5499, 0.5441, 0.7777], ["O", 0.8498, 0.5143, 0.9188], ["O", 0.5012, 0.1138, 0.7573], ["O", 0.3225, 0.1699, 0.6364], ["La", 0.4962, 0.2314, 0.9267], ["O", 0.0182, 0.5891, 0.798], ["O", 0.7583, 0.7341, 0.9044], ["O", 0.1703, 0.3036, 0.9651], ["La", 0.3533, 0.4044, 0.807], ["O", 0.3184, 0.6437, 0.9593], ["P", 0.4633, 0.4029, 0.8723], ["O", 0.2852, 0.1602, 0.9597], ["La", 0.8694, 0.955, 0.6758], ["O", 0.1341, 0.1055, 0.816], ["O", 0.2962, 0.8249, 0.7864], ["O", 0.7029, 0.3673, 0.9617], ["La", 0.1613, 0.4662, 0.6745], ["O", 0.314, 0.6803, 0.696], ["La", 0.5229, 0.6379, 0.9278], ["P", 0.1845, 0.1532, 0.6488], ["O", 0.5897, 0.3792, 0.8687], ["O", 0.1977, 0.3201, 0.7713], ["La", 0.7532, 0.2632, 0.8643], ["O", 0.7792, 0.5661, 0.8078], ["O", 0.1409, 0.8, 0.6433], ["O", 0.4989, 0.0196, 0.9569], ["O", 0.8707, 0.2019, 0.9589], ["La", 0.3157, 0.8136, 0.9281], ["La", 0.4876, 0.3405, 0.6755], ["La", 0.9648, 0.8246, 0.9282], ["O", 0.1398, 0.8227, 0.9583], ["La", 0.715, 0.7707, 0.7834], ["O", 0.812, 0.356, 0.8104], ["La", 0.0942, 0.7905, 0.7577], ["P", 0.9546, 0.448, 0.7241], ["O", 0.1973, 0.1309, 0.6803], ["O", 0.8246, 0.7175, 0.6402], ["O", 0.279, 0.5872, 0.79], ["O", 0.8298, 0.6306, 0.963], ["O", 0.1765, 0.286, 0.6405], ["O", 0.3423, 0.6635, 0.6425]]}, "structure_after_r2scan": {"lattice_angstrom": [[9.567, 5.524, 0.0], [-9.567, 5.524, 0.0], [0.0, 0.0, 46.647]], "sites_fractional": [["Ga", 0.0044, 0.4998, 0.6026], ["Ga", 0.1617, 0.8268, 0.6039], ["Ga", 0.0041, 0.9984, 0.5976], ["Ga", 0.1682, 0.3295, 0.5996], ["Ga", 0.3341, 0.667, 0.6036], ["Ga", 0.3373, 0.1658, 0.5965], ["Ga", 0.4988, 0.4997, 0.6045], ["Ga", 0.6657, 0.8328, 0.5948], ["Ga", 0.501, 0.0047, 0.6028], ["Ga", 0.6706, 0.3381, 0.6053], ["Ga", 0.8307, 0.675, 0.6021], ["Ga", 0.8365, 0.1644, 0.6023], ["N", 0.1689, 0.666, 0.588], ["N", 0.3301, 0.9941, 0.5877], ["N", 0.1687, 0.1664, 0.5851], ["N", 0.3336, 0.499, 0.5886], ["N", 0.5007, 0.837, 0.588], ["N", 0.5052, 0.3369, 0.5883], ["N", 0.661, 0.6638, 0.5871], ["N", 0.8358, 0.9976, 0.5868], ["N", 0.671, 0.1713, 0.589], ["N", 0.8359, 0.5054, 0.5898], ["N", 0.0015, 0.832, 0.5868], ["N", 0.0019, 0.3312, 0.588], ["Ga", 0.1668, 0.6666, 0.5467], ["Ga", 0.3322, 0.9973, 0.546], ["Ga", 0.1671, 0.1674, 0.5442], ["Ga", 0.3341, 0.5005, 0.5466], ["Ga", 0.4979, 0.8337, 0.5457], ["Ga", 0.5028, 0.3355, 0.5464], ["Ga", 0.6659, 0.6644, 0.5453], ["Ga", 0.8344, 0.0012, 0.5447], ["Ga", 0.667, 0.1681, 0.547], ["Ga", 0.8336, 0.5003, 0.5473], ["Ga", 0.0009, 0.8321, 0.5456], ["Ga", 0.0002, 0.3337, 0.5461], ["N", 0.0, 0.5, 0.5321], ["N", 0.1667, 0.8333, 0.5321], ["N", 0.0, 0.0, 0.5321], ["N", 0.1667, 0.3333, 0.5321], ["N", 0.3333, 0.6667, 0.5321], ["N", 0.3333, 0.1667, 0.5321], ["N", 0.5, 0.5, 0.5321], ["N", 0.6667, 0.8333, 0.5321], ["N", 0.5, 0.0, 0.5321], ["N", 0.6667, 0.3333, 0.5321], ["N", 0.8333, 0.6667, 0.5321], ["N", 0.8333, 0.1667, 0.5321], ["Ga", 0.0, 0.5, 0.4901], ["Ga", 0.1667, 0.8333, 0.4901], ["Ga", 0.0, 0.0, 0.4901], ["Ga", 0.1667, 0.3333, 0.4901], ["Ga", 0.3333, 0.6667, 0.4901], ["Ga", 0.3333, 0.1667, 0.4901], ["Ga", 0.5, 0.5, 0.4901], ["Ga", 0.6667, 0.8333, 0.4901], ["Ga", 0.5, 0.0, 0.4901], ["Ga", 0.6667, 0.3333, 0.4901], ["Ga", 0.8333, 0.6667, 0.4901], ["Ga", 0.8333, 0.1667, 0.4901], ["N", 0.1667, 0.6667, 0.4764], ["N", 0.3333, 1.0, 0.4764], ["N", 0.1667, 0.1667, 0.4764], ["N", 0.3333, 0.5, 0.4764], ["N", 0.5, 0.8333, 0.4764], ["N", 0.5, 0.3333, 0.4764], ["N", 0.6667, 0.6667, 0.4764], ["N", 0.8333, 1.0, 0.4764], ["N", 0.6667, 0.1667, 0.4764], ["N", 0.8333, 0.5, 0.4764], ["N", 0.0, 0.8333, 0.4764], ["N", 1.0, 0.3333, 0.4764], ["Ga", 0.1667, 0.6667, 0.4345], ["Ga", 0.3333, 1.0, 0.4345], ["Ga", 0.1667, 0.1667, 0.4345], ["Ga", 0.3333, 0.5, 0.4345], ["Ga", 0.5, 0.8333, 0.4345], ["Ga", 0.5, 0.3333, 0.4345], ["Ga", 0.6667, 0.6667, 0.4345], ["Ga", 0.8333, 1.0, 0.4345], ["Ga", 0.6667, 0.1667, 0.4345], ["Ga", 0.8333, 0.5, 0.4345], ["Ga", 0.0, 0.8333, 0.4345], ["Ga", 1.0, 0.3333, 0.4345], ["N", 0.0, 0.5, 0.4207], ["N", 0.1667, 0.8333, 0.4207], ["N", 0.0, 0.0, 0.4207], ["N", 0.1667, 0.3333, 0.4207], ["N", 0.3333, 0.6667, 0.4207], ["N", 0.3333, 0.1667, 0.4207], ["N", 0.5, 0.5, 0.4207], ["N", 0.6667, 0.8333, 0.4207], ["N", 0.5, 0.0, 0.4207], ["N", 0.6667, 0.3333, 0.4207], ["N", 0.8333, 0.6667, 0.4207], ["N", 0.8333, 0.1667, 0.4207], ["Ga", 0.0, 0.5, 0.3788], ["Ga", 0.1667, 0.8333, 0.3788], ["Ga", 0.0, 0.0, 0.3788], ["Ga", 0.1667, 0.3333, 0.3788], ["Ga", 0.3333, 0.6667, 0.3788], ["Ga", 0.3333, 0.1667, 0.3788], ["Ga", 0.5, 0.5, 0.3788], ["Ga", 0.6667, 0.8333, 0.3788], ["Ga", 0.5, 0.0, 0.3788], ["Ga", 0.6667, 0.3333, 0.3788], ["Ga", 0.8333, 0.6667, 0.3788], ["Ga", 0.8333, 0.1667, 0.3788], ["N", 0.1667, 0.6667, 0.3651], ["N", 0.3333, 1.0, 0.3651], ["N", 0.1667, 0.1667, 0.3651], ["N", 0.3333, 0.5, 0.3651], ["N", 0.5, 0.8333, 0.3651], ["N", 0.5, 0.3333, 0.3651], ["N", 0.6667, 0.6667, 0.3651], ["N", 0.8333, 1.0, 0.3651], ["N", 0.6667, 0.1667, 0.3651], ["N", 0.8333, 0.5, 0.3651], ["N", 0.0, 0.8333, 0.3651], ["N", 1.0, 0.3333, 0.3651], ["H", 0.3333, 1.0, 0.3432], ["H", 0.1667, 0.1667, 0.3432], ["H", 0.3333, 0.5, 0.3432], ["H", 0.5, 0.8333, 0.3432], ["H", 0.6667, 0.6667, 0.3432], ["H", 0.6667, 0.1667, 0.3432], ["H", 0.8333, 0.5, 0.3432], ["H", 0.0, 0.8333, 0.3432], ["H", 1.0, 0.3333, 0.3432], ["Ga", 0.9988, 0.503, 0.0037], ["Ga", 0.1613, 0.8315, 0.9969], ["Ga", 0.9968, 0.001, 0.0029], ["Ga", 0.1692, 0.3348, 0.0047], ["Ga", 0.3332, 0.6656, 0.998], ["Ga", 0.3273, 0.1637, 0.0012], ["Ga", 0.4999, 0.4978, 0.9982], ["Ga", 0.6655, 0.8345, 0.9976], ["Ga", 0.4987, 0.0011, 0.9963], ["Ga", 0.6672, 0.333, 0.0021], ["Ga", 0.8284, 0.6644, 0.0035], ["Ga", 0.8381, 0.1723, 0.9973], ["N", 0.1674, 0.6697, 0.0133], ["N", 0.3297, 0.9978, 0.0121], ["N", 0.1651, 0.1649, 0.016], ["N", 0.3365, 0.5018, 0.0141], ["N", 0.4988, 0.8352, 0.0122], ["N", 0.4973, 0.3286, 0.0133], ["N", 0.6635, 0.6672, 0.0137], ["N", 0.8313, 0.0028, 0.0133], ["N", 0.6676, 0.166, 0.0125], ["N", 0.8305, 0.4992, 0.0161], ["N", 0.9974, 0.8332, 0.0136], ["N", 0.0015, 0.3367, 0.0144], ["Ga", 0.1684, 0.6684, 0.0552], ["Ga", 0.3334, 0.999, 0.0546], ["Ga", 0.1669, 0.1661, 0.0571], ["Ga", 0.3352, 0.502, 0.0556], ["Ga", 0.5, 0.834, 0.0542], ["Ga", 0.4995, 0.3331, 0.0555], ["Ga", 0.6653, 0.6673, 0.0554], ["Ga", 0.8317, 0.0001, 0.0551], ["Ga", 0.6664, 0.1652, 0.0547], ["Ga", 0.8327, 0.4997, 0.0572], ["Ga", 0.0008, 0.8334, 0.0558], ["Ga", 0.999, 0.3328, 0.0562], ["N", 0.0, 0.5, 0.0694], ["N", 0.1667, 0.8333, 0.0694], ["N", 0.0, 0.0, 0.0694], ["N", 0.1667, 0.3333, 0.0694], ["N", 0.3333, 0.6667, 0.0694], ["N", 0.3333, 0.1667, 0.0694], ["N", 0.5, 0.5, 0.0694], ["N", 0.6667, 0.8333, 0.0694], ["N", 0.5, 0.0, 0.0694], ["N", 0.6667, 0.3333, 0.0694], ["N", 0.8333, 0.6667, 0.0694], ["N", 0.8333, 0.1667, 0.0694], ["Ga", 0.0, 0.5, 0.1114], ["Ga", 0.1667, 0.8333, 0.1114], ["Ga", 0.0, 0.0, 0.1114], ["Ga", 0.1667, 0.3333, 0.1114], ["Ga", 0.3333, 0.6667, 0.1114], ["Ga", 0.3333, 0.1667, 0.1114], ["Ga", 0.5, 0.5, 0.1114], ["Ga", 0.6667, 0.8333, 0.1114], ["Ga", 0.5, 0.0, 0.1114], ["Ga", 0.6667, 0.3333, 0.1114], ["Ga", 0.8333, 0.6667, 0.1114], ["Ga", 0.8333, 0.1667, 0.1114], ["N", 0.1667, 0.6667, 0.1251], ["N", 0.3333, 1.0, 0.1251], ["N", 0.1667, 0.1667, 0.1251], ["N", 0.3333, 0.5, 0.1251], ["N", 0.5, 0.8333, 0.1251], ["N", 0.5, 0.3333, 0.1251], ["N", 0.6667, 0.6667, 0.1251], ["N", 0.8333, 1.0, 0.1251], ["N", 0.6667, 0.1667, 0.1251], ["N", 0.8333, 0.5, 0.1251], ["N", 0.0, 0.8333, 0.1251], ["N", 1.0, 0.3333, 0.1251], ["Ga", 0.1667, 0.6667, 0.167], ["Ga", 0.3333, 1.0, 0.167], ["Ga", 0.1667, 0.1667, 0.167], ["Ga", 0.3333, 0.5, 0.167], ["Ga", 0.5, 0.8333, 0.167], ["Ga", 0.5, 0.3333, 0.167], ["Ga", 0.6667, 0.6667, 0.167], ["Ga", 0.8333, 1.0, 0.167], ["Ga", 0.6667, 0.1667, 0.167], ["Ga", 0.8333, 0.5, 0.167], ["Ga", 0.0, 0.8333, 0.167], ["Ga", 1.0, 0.3333, 0.167], ["N", 0.0, 0.5, 0.1808], ["N", 0.1667, 0.8333, 0.1808], ["N", 0.0, 0.0, 0.1808], ["N", 0.1667, 0.3333, 0.1808], ["N", 0.3333, 0.6667, 0.1808], ["N", 0.3333, 0.1667, 0.1808], ["N", 0.5, 0.5, 0.1808], ["N", 0.6667, 0.8333, 0.1808], ["N", 0.5, 0.0, 0.1808], ["N", 0.6667, 0.3333, 0.1808], ["N", 0.8333, 0.6667, 0.1808], ["N", 0.8333, 0.1667, 0.1808], ["Ga", 0.0, 0.5, 0.2227], ["Ga", 0.1667, 0.8333, 0.2227], ["Ga", 0.0, 0.0, 0.2227], ["Ga", 0.1667, 0.3333, 0.2227], ["Ga", 0.3333, 0.6667, 0.2227], ["Ga", 0.3333, 0.1667, 0.2227], ["Ga", 0.5, 0.5, 0.2227], ["Ga", 0.6667, 0.8333, 0.2227], ["Ga", 0.5, 0.0, 0.2227], ["Ga", 0.6667, 0.3333, 0.2227], ["Ga", 0.8333, 0.6667, 0.2227], ["Ga", 0.8333, 0.1667, 0.2227], ["N", 0.1667, 0.6667, 0.2364], ["N", 0.3333, 1.0, 0.2364], ["N", 0.1667, 0.1667, 0.2364], ["N", 0.3333, 0.5, 0.2364], ["N", 0.5, 0.8333, 0.2364], ["N", 0.5, 0.3333, 0.2364], ["N", 0.6667, 0.6667, 0.2364], ["N", 0.8333, 1.0, 0.2364], ["N", 0.6667, 0.1667, 0.2364], ["N", 0.8333, 0.5, 0.2364], ["N", 0.0, 0.8333, 0.2364], ["N", 1.0, 0.3333, 0.2364], ["H", 0.3333, 1.0, 0.2583], ["H", 0.1667, 0.1667, 0.2583], ["H", 0.3333, 0.5, 0.2583], ["H", 0.5, 0.8333, 0.2583], ["H", 0.6667, 0.6667, 0.2583], ["H", 0.6667, 0.1667, 0.2583], ["H", 0.8333, 0.5, 0.2583], ["H", 0.0, 0.8333, 0.2583], ["H", 1.0, 0.3333, 0.2583], ["P", 0.1503, 0.168, 0.9504], ["P", 0.8601, 0.507, 0.8145], ["O", 0.0078, 0.488, 0.6415], ["O", 0.8432, 0.1317, 0.6399], ["P", 0.1833, 0.936, 0.8788], ["O", 0.6862, 0.5431, 0.703], ["O", 0.7905, 0.0657, 0.8741], ["O", 0.9103, 0.0542, 0.7802], ["La", 0.7064, 0.0355, 0.9273], ["La", 0.4882, 0.665, 0.6808], ["P", 0.3386, 0.7342, 0.8004], ["O", 0.64, 0.1878, 0.9071], ["O", 0.2743, 0.9584, 0.7264], ["La", 0.0753, 0.4082, 0.9304], ["La", 0.6981, 0.1564, 0.67], ["O", 0.0023, 0.6063, 0.7209], ["O", 0.8295, 0.3874, 0.749], ["O", 0.5735, 0.074, 0.8387], ["P", 0.7696, 0.6844, 0.7192], ["O", 0.124, 0.0351, 0.7642], ["O", 0.2266, 0.5918, 0.903], ["O", 0.7074, 0.7911, 0.832], ["O", 0.5167, 0.841, 0.9043], ["O", 0.9502, 0.8559, 0.7942], ["La", 0.9033, 0.6025, 0.6653], ["O", 0.892, 0.5308, 0.8476], ["O", 0.1214, 0.7823, 0.8906], ["O", 0.0858, 0.3591, 0.8313], ["O", 0.5016, 0.5042, 0.6435], ["O", 0.9641, 0.5026, 0.9636], ["O", 0.6755, 0.8375, 0.9587], ["O", 0.4524, 0.2758, 0.8002], ["La", 0.035, 0.1674, 0.8627], ["O", 0.0465, 0.023, 0.6374], ["O", 0.4921, 0.5475, 0.8612], ["O", 0.6365, 0.9126, 0.6771], ["O", 0.4934, 0.0208, 0.6412], ["O", 0.0231, 0.0299, 0.9622], ["O", 0.1242, 0.1802, 0.9193], ["La", 0.1695, 0.2299, 0.7278], ["P", 0.414, 0.0968, 0.7291], ["La", 0.4024, 0.0592, 0.8103], ["La", 0.6096, 0.3931, 0.7657], ["O", 0.9861, 0.3431, 0.8868], ["O", 0.8727, 0.3847, 0.6951], ["O", 0.0546, 0.9576, 0.8807], ["P", 0.0225, 0.0175, 0.7895], ["O", 0.5068, 0.4813, 0.9603], ["O", 0.2964, 0.0275, 0.9014], ["O", 0.6842, 0.7587, 0.7212], ["P", 0.8333, 0.5031, 0.9508], ["O", 0.3301, 0.4179, 0.6951], ["O", 0.0527, 0.4117, 0.7313], ["La", 0.7505, 0.6525, 0.8585], ["O", 0.6742, 0.3486, 0.6451], ["O", 0.3277, 0.742, 0.834], ["O", 0.4007, 0.2323, 0.7281], ["La", 0.0025, 0.3465, 0.7841], ["O", 0.4971, 0.8111, 0.7947], ["La", 0.5779, 0.8772, 0.8539], ["La", 0.1272, 0.56, 0.8595], ["O", 0.3078, 0.2947, 0.8579], ["O", 0.24, 0.9525, 0.849], ["O", 0.8051, 0.6589, 0.7498], ["O", 0.9765, 0.1691, 0.6968], ["O", 0.4958, 0.1097, 0.7008], ["O", 0.4115, 0.3986, 0.906], ["La", 0.3221, 0.8612, 0.6727], ["O", 0.9067, 0.7814, 0.7029], ["O", 0.5289, 0.5407, 0.7776], ["O", 0.8497, 0.5192, 0.919], ["O", 0.4942, 0.1096, 0.7565], ["O", 0.3162, 0.168, 0.6364], ["La", 0.4912, 0.2399, 0.9258], ["O", 0.9971, 0.5803, 0.7976], ["O", 0.7511, 0.7301, 0.904], ["O", 0.1651, 0.3009, 0.9651], ["La", 0.335, 0.4013, 0.8073], ["O", 0.3215, 0.6476, 0.9592], ["P", 0.4406, 0.3991, 0.8737], ["O", 0.2829, 0.1611, 0.9596], ["La", 0.8617, 0.9614, 0.6766], ["O", 0.1012, 0.0993, 0.8162], ["O", 0.2746, 0.8184, 0.7867], ["O", 0.7005, 0.3688, 0.9613], ["La", 0.1308, 0.438, 0.6766], ["O", 0.2888, 0.6631, 0.6949], ["La", 0.5191, 0.6407, 0.9281], ["P", 0.179, 0.151, 0.6492], ["O", 0.5643, 0.3695, 0.8716], ["O", 0.1793, 0.3158, 0.7718], ["La", 0.744, 0.2589, 0.8643], ["O", 0.7595, 0.5599, 0.8077], ["O", 0.1355, 0.7997, 0.6428], ["O", 0.4959, 0.0167, 0.9571], ["O", 0.8673, 0.1999, 0.959], ["La", 0.3109, 0.8154, 0.9275], ["La", 0.4791, 0.339, 0.6758], ["La", 0.9582, 0.821, 0.9268], ["O", 0.1371, 0.8226, 0.9581], ["La", 0.6915, 0.7684, 0.7822], ["O", 0.7881, 0.3479, 0.8097], ["La", 0.0751, 0.7873, 0.7585], ["P", 0.9363, 0.4465, 0.7248], ["O", 0.1944, 0.1301, 0.6805], ["O", 0.8221, 0.7169, 0.6397], ["O", 0.2607, 0.5823, 0.7914], ["O", 0.8299, 0.6326, 0.9634], ["O", 0.1722, 0.2843, 0.6405], ["O", 0.3492, 0.6769, 0.6419]]}, "definitions": "The barrier for holes is the channel's valence edge less the insulator's, and that for electrons is the insulator's conduction edge less the channel's. By our own rule, the glass's valence edge passes over one filled level for every 20 anions, which in oxides usually puts it 0.2 to 0.7 eV under the highest, and with nitrogen can put it further. Its conduction edge passes over up to as many empty levels that are spread over fewer than ten atoms.", "run_times": ["r²SCAN and HSE06 on the channel's crystal (4 atoms): 11 s on 16 vCPUs (Intel Xeon).", "melt, quench and vibrations of the glass with PET-MAD, 6 runs (95 atoms): 1,522 to 2,296 s each on 4 vCPUs (AMD EPYC).", "r²SCAN relaxation of the glass in the DFT code, 6 runs (95 atoms): 286 to 818 s each on 16 vCPUs (AMD EPYC).", "levels of the glass in the DFT code, once with HSE06 and twice with dielectric-dependent PBE0, 6 runs (95 atoms): 222 to 416 s each on 16 vCPUs (AMD EPYC, Intel Xeon).", "melt and quench of the insulator on the channel with PET-MAD, 10 runs (278 atoms): 1,310 to 2,300 s each on 16 vCPUs (AMD EPYC).", "r²SCAN relaxation of the stack in the DFT code, 10 runs (368 atoms): 522 to 1,281 s each on 16 vCPUs (Intel Xeon)."]}